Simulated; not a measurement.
{"formula": "Ir2S3", "space_group": "Pbcn", "property": "band gap under pressure", "method": {"name": "r²SCAN, from cells of slightly less and more volume with the shape and atoms relaxed, at 0 K", "program": "dft", "known_error": "In our tests of r²SCAN on nine mostly stiff crystals without moments, the gap's dE/d ln V was on average 1.0 eV from the measured one and its dE/dP 7 meV per GPa, though a soft crystal's error per GPa can be many times that."}, "notes": ["The slopes leave out spin–orbit coupling, which can change them."], "structure": {"cell": {"a": 8.502, "b": 6.027, "c": 6.167}, "sites": [["Ir", "8d", 0.1078, 0.2493, 0.0297], ["S", "4c", 0, 0.5452, 0.25], ["S", "8d", 0.1502, 0.1093, 0.391]], "relaxed_in": "r²SCAN", "starting_structure": "a calculated one from the Materials Project"}, "values": {"gap_slope_with_pressure_meV_per_GPa": 12.3, "gap_slope_with_log_volume_eV": -2.34, "least_direct_gap_slope_with_log_volume_eV": -2.98, "hydrostatic_bulk_modulus_GPa": 191}, "ground_state": {"method": "r²SCAN", "program": "dft", "energy_above_hull_meV_per_atom": 0, "band_gap_eV": 1.08, "band_gap_with_spin_orbit_eV": 1.04, "magnetic_order": "none"}, "notes_on_the_results": {"notes": ["With 2% less and more volume (steps of 0.02 in ln V), and the shape and atoms relaxed, the pressure changes by +4.01 and −3.62 GPa, which is a bulk modulus of 191 GPa. Each 1% of volume changes a by 0.36%, b by 0.30% and c by 0.33%.", "The r²SCAN gap changes by +48 meV when squeezed and by −46 meV when stretched, so dE/d ln V is −2.34 eV and dE/dP is 12.3 meV per GPa.", "The least direct gap changes by +62 meV when squeezed and by −57 meV when stretched, so its dE/d ln V is −2.98 eV and its dE/dP is 15.6 meV per GPa.", "The remaining notes are on the crystal's structure and ground state.", "At its size, the gap in r²SCAN is typically 20 to 40% too narrow, by our tests, and can be under half the real one."]}, "run_times": {"this_property": ["r²SCAN relaxation in a fixed cell, 6 runs (20 atoms, 108 k-points): from 14 s to 22 s (both of those: 4 steps) on 16 vCPUs (AMD EPYC), summing to 1.8 min.", "r²SCAN single point with band energies, 3 runs (20 atoms, 36 k-points, bands at 49 k-points): 9 to 13 s each on 16 vCPUs (AMD EPYC), summing to 32 s.", "Together these used 37 vCPU-minutes."]}}